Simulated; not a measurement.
{"series": "Responses to fields and strains: ZnO with n Cd on cation sites, in a cell of 48 formula units, as a film at 0% strain", "what_changes": "the number n", "about": "These values are gathered from the members' own records, and the series may have further members that aren't given here. A pair of members is compared in the methods that have both. The methods disagree on it if two put it in opposite orders, each by more than any stated margin, and it's otherwise too close to tell if one is within that margin. Signs are counted likewise. A percentage is null where the mean size is within the margin. Agreement between methods doesn't show that they're right.", "quantities": [{"quantity": "the wurtzite phase's static permittivity along c", "methods_and_checks": ["DFT, for one domain at 0 K, from structures that the learned potential PET-MAD proposed. Each functional has its own relaxations. Against measurements, the static permittivity of stress-free cells in r²SCAN+rVV10 had errors of +12 to +18% (2 values) in ZnO and its alloys."], "members": [{"member": "n = 0 (Zn48O48)", "r²SCAN+rVV10": 9.52, "r²SCAN": 9.65, "PBEsol": 10.87, "LDA": 10.11}, {"member": "n = 4 (Zn44Cd4O48)", "note": "Its own record lists a doubt. In PBEsol the wurtzite phase's gap is under 0.6 eV, where a functional's error in the gap can weigh heavily on the responses.", "r²SCAN+rVV10": 9.87, "r²SCAN": 9.99, "PBEsol": 11.4, "LDA": 10.62}, {"member": "n = 12 (Zn36Cd12O48)", "note": "Its own record lists a doubt. In PBEsol and LDA the wurtzite phase's gap is under 0.6 eV, where a functional's error in the gap can weigh heavily on the responses.", "r²SCAN+rVV10": 10.57, "r²SCAN": 10.67, "PBEsol": 12.63, "LDA": 11.8}], "agreement": {"margin": 0.05, "all methods": {"on_each_member's_sign": {"agree": 3, "disagree": 0}, "on_each_pair's_order": {"agree": 3, "disagree": 0}}, "r²SCAN against r²SCAN+rVV10": {"on_each_member's_sign": {"agree": 3, "disagree": 0}, "on_each_pair's_order": {"agree": 3, "disagree": 0}, "mean_difference": 0.117, "mean_absolute_difference_as_percent_of_the_mean_size": 1.2, "mean_absolute_difference_in_changes_between_members_as_percent_of_their_mean_size": 2.9}, "PBEsol against r²SCAN+rVV10": {"on_each_member's_sign": {"agree": 3, "disagree": 0}, "on_each_pair's_order": {"agree": 3, "disagree": 0}, "mean_difference": 1.65, "mean_absolute_difference_as_percent_of_the_mean_size": 16.5, "mean_absolute_difference_in_changes_between_members_as_percent_of_their_mean_size": 67.6}, "LDA against r²SCAN+rVV10": {"on_each_member's_sign": {"agree": 3, "disagree": 0}, "on_each_pair's_order": {"agree": 3, "disagree": 0}, "mean_difference": 0.857, "mean_absolute_difference_as_percent_of_the_mean_size": 8.6, "mean_absolute_difference_in_changes_between_members_as_percent_of_their_mean_size": 61.0}}}, {"quantity": "the wurtzite phase's e33, in C/m²", "methods_and_checks": ["DFT, for one domain at 0 K, from structures that the learned potential PET-MAD proposed. Each functional has its own relaxations. Against measurements, the constants e of stress-free cells in r²SCAN+rVV10 had errors of +9 to +43% (3 values) in ZnO and its alloys."], "members": [{"member": "n = 0 (Zn48O48)", "r²SCAN+rVV10": 1.33, "r²SCAN": 1.26, "PBEsol": 1.24, "LDA": 1.32}, {"member": "n = 4 (Zn44Cd4O48)", "note": "Its own record lists a doubt. In PBEsol the wurtzite phase's gap is under 0.6 eV, where a functional's error in the gap can weigh heavily on the responses.", "r²SCAN+rVV10": 1.37, "r²SCAN": 1.3, "PBEsol": 1.28, "LDA": 1.35}, {"member": "n = 12 (Zn36Cd12O48)", "note": "Its own record lists a doubt. In PBEsol and LDA the wurtzite phase's gap is under 0.6 eV, where a functional's error in the gap can weigh heavily on the responses.", "r²SCAN+rVV10": 1.46, "r²SCAN": 1.39, "PBEsol": 1.36, "LDA": 1.44}], "agreement": {"margin": 0.015, "all methods": {"on_each_member's_sign": {"agree": 3, "disagree": 0}, "on_each_pair's_order": {"agree": 3, "disagree": 0}}, "r²SCAN against r²SCAN+rVV10": {"on_each_member's_sign": {"agree": 3, "disagree": 0}, "on_each_pair's_order": {"agree": 3, "disagree": 0}, "mean_difference": -0.07, "mean_absolute_difference_as_percent_of_the_mean_size": 5.0, "mean_absolute_difference_in_changes_between_members_as_percent_of_their_mean_size": 0.0}, "PBEsol against r²SCAN+rVV10": {"on_each_member's_sign": {"agree": 3, "disagree": 0}, "on_each_pair's_order": {"agree": 3, "disagree": 0}, "mean_difference": -0.0933, "mean_absolute_difference_as_percent_of_the_mean_size": 6.7, "mean_absolute_difference_in_changes_between_members_as_percent_of_their_mean_size": 7.7}, "LDA against r²SCAN+rVV10": {"on_each_member's_sign": {"agree": 3, "disagree": 0}, "on_each_pair's_order": {"agree": 3, "disagree": 0}, "mean_difference": -0.0167, "mean_absolute_difference_as_percent_of_the_mean_size": 1.2, "mean_absolute_difference_in_changes_between_members_as_percent_of_their_mean_size": 7.7}}}, {"quantity": "the wurtzite phase's d33 with its plane clamped, in pm/V", "methods_and_checks": ["DFT, for one domain at 0 K, from structures that the learned potential PET-MAD proposed. Each functional has its own relaxations. Against measurements, the constants d of stress-free cells in r²SCAN+rVV10 had errors of +71 to +122% (2 values) in ZnO and its alloys."], "members": [{"member": "n = 0 (Zn48O48)", "r²SCAN+rVV10": 5.95, "r²SCAN": 5.7, "PBEsol": 5.74, "LDA": 5.52}, {"member": "n = 4 (Zn44Cd4O48)", "note": "Its own record lists a doubt. In PBEsol the wurtzite phase's gap is under 0.6 eV, where a functional's error in the gap can weigh heavily on the responses.", "r²SCAN+rVV10": 6.55, "r²SCAN": 6.28, "PBEsol": 6.27, "LDA": 6.02}, {"member": "n = 12 (Zn36Cd12O48)", "note": "Its own record lists a doubt. In PBEsol and LDA the wurtzite phase's gap is under 0.6 eV, where a functional's error in the gap can weigh heavily on the responses.", "r²SCAN+rVV10": 7.89, "r²SCAN": 7.56, "PBEsol": 7.46, "LDA": 7.19}], "agreement": {"margin": 0.05, "all methods": {"on_each_member's_sign": {"agree": 3, "disagree": 0}, "on_each_pair's_order": {"agree": 3, "disagree": 0}}, "r²SCAN against r²SCAN+rVV10": {"on_each_member's_sign": {"agree": 3, "disagree": 0}, "on_each_pair's_order": {"agree": 3, "disagree": 0}, "mean_difference": -0.283, "mean_absolute_difference_as_percent_of_the_mean_size": 4.2, "mean_absolute_difference_in_changes_between_members_as_percent_of_their_mean_size": 4.1}, "PBEsol against r²SCAN+rVV10": {"on_each_member's_sign": {"agree": 3, "disagree": 0}, "on_each_pair's_order": {"agree": 3, "disagree": 0}, "mean_difference": -0.307, "mean_absolute_difference_as_percent_of_the_mean_size": 4.5, "mean_absolute_difference_in_changes_between_members_as_percent_of_their_mean_size": 11.3}, "LDA against r²SCAN+rVV10": {"on_each_member's_sign": {"agree": 3, "disagree": 0}, "on_each_pair's_order": {"agree": 3, "disagree": 0}, "mean_difference": -0.553, "mean_absolute_difference_as_percent_of_the_mean_size": 8.1, "mean_absolute_difference_in_changes_between_members_as_percent_of_their_mean_size": 13.9}}}, {"quantity": "the wurtzite phase's thickness coupling kt², in %", "methods_and_checks": ["DFT, for one domain at 0 K, from structures that the learned potential PET-MAD proposed. Each functional has its own relaxations. This quantity wasn't checked against measurements in ZnO."], "members": [{"member": "n = 0 (Zn48O48)", "r²SCAN+rVV10": 8.6, "r²SCAN": 7.8, "PBEsol": 6.9, "LDA": 7.5}, {"member": "n = 4 (Zn44Cd4O48)", "note": "Its own record lists a doubt. In PBEsol the wurtzite phase's gap is under 0.6 eV, where a functional's error in the gap can weigh heavily on the responses.", "r²SCAN+rVV10": 9.3, "r²SCAN": 8.5, "PBEsol": 7.4, "LDA": 8.0}, {"member": "n = 12 (Zn36Cd12O48)", "note": "Its own record lists a doubt. In PBEsol and LDA the wurtzite phase's gap is under 0.6 eV, where a functional's error in the gap can weigh heavily on the responses.", "r²SCAN+rVV10": 10.9, "r²SCAN": 10.0, "PBEsol": 8.3, "LDA": 9.0}], "agreement": {"margin": 0.15, "all methods": {"on_each_member's_sign": {"agree": 3, "disagree": 0}, "on_each_pair's_order": {"agree": 3, "disagree": 0}}, "r²SCAN against r²SCAN+rVV10": {"on_each_member's_sign": {"agree": 3, "disagree": 0}, "on_each_pair's_order": {"agree": 3, "disagree": 0}, "mean_difference": -0.833, "mean_absolute_difference_as_percent_of_the_mean_size": 8.7, "mean_absolute_difference_in_changes_between_members_as_percent_of_their_mean_size": 4.3}, "PBEsol against r²SCAN+rVV10": {"on_each_member's_sign": {"agree": 3, "disagree": 0}, "on_each_pair's_order": {"agree": 3, "disagree": 0}, "mean_difference": -2.07, "mean_absolute_difference_as_percent_of_the_mean_size": 21.5, "mean_absolute_difference_in_changes_between_members_as_percent_of_their_mean_size": 39.1}, "LDA against r²SCAN+rVV10": {"on_each_member's_sign": {"agree": 3, "disagree": 0}, "on_each_pair's_order": {"agree": 3, "disagree": 0}, "mean_difference": -1.43, "mean_absolute_difference_as_percent_of_the_mean_size": 14.9, "mean_absolute_difference_in_changes_between_members_as_percent_of_their_mean_size": 34.8}}}, {"quantity": "the wurtzite phase's C33, in GPa", "methods_and_checks": ["DFT, for one domain at 0 K, from structures that the learned potential PET-MAD proposed. Each functional has its own relaxations. Against measurements, the stiffness of stress-free cells in r²SCAN+rVV10 had errors of −19 to +14% (5 values) in ZnO and its alloys."], "members": [{"member": "n = 0 (Zn48O48)", "r²SCAN+rVV10": 223.0, "r²SCAN": 221.0, "PBEsol": 217.0, "LDA": 239.0}, {"member": "n = 4 (Zn44Cd4O48)", "note": "Its own record lists a doubt. In PBEsol the wurtzite phase's gap is under 0.6 eV, where a functional's error in the gap can weigh heavily on the responses.", "r²SCAN+rVV10": 209.0, "r²SCAN": 208.0, "PBEsol": 204.0, "LDA": 225.0}, {"member": "n = 12 (Zn36Cd12O48)", "note": "Its own record lists a doubt. In PBEsol and LDA the wurtzite phase's gap is under 0.6 eV, where a functional's error in the gap can weigh heavily on the responses.", "r²SCAN+rVV10": 184.0, "r²SCAN": 184.0, "PBEsol": 182.0, "LDA": 200.0}], "agreement": {"margin": 1.5, "all methods": {"on_each_member's_sign": {"agree": 3, "disagree": 0}, "on_each_pair's_order": {"agree": 3, "disagree": 0}}, "r²SCAN against r²SCAN+rVV10": {"on_each_member's_sign": {"agree": 3, "disagree": 0}, "on_each_pair's_order": {"agree": 3, "disagree": 0}, "mean_difference": -1.0, "mean_absolute_difference_as_percent_of_the_mean_size": 0.5, "mean_absolute_difference_in_changes_between_members_as_percent_of_their_mean_size": 5.1}, "PBEsol against r²SCAN+rVV10": {"on_each_member's_sign": {"agree": 3, "disagree": 0}, "on_each_pair's_order": {"agree": 3, "disagree": 0}, "mean_difference": -4.33, "mean_absolute_difference_as_percent_of_the_mean_size": 2.1, "mean_absolute_difference_in_changes_between_members_as_percent_of_their_mean_size": 10.3}, "LDA against r²SCAN+rVV10": {"on_each_member's_sign": {"agree": 3, "disagree": 0}, "on_each_pair's_order": {"agree": 3, "disagree": 0}, "mean_difference": 16.0, "mean_absolute_difference_as_percent_of_the_mean_size": 7.8, "mean_absolute_difference_in_changes_between_members_as_percent_of_their_mean_size": 0.0}}}]}